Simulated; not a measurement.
{"formula": "RhPd2Zn3", "space_group": "P4/mmm", "property": "electric field gradients and quadrupole couplings", "method": {"name": "r²SCAN", "program": "our DFT code", "known_error": "In our tests on 74 crystals, 83 quadrupole couplings of various elements lay typically 10% from the measured ones, and within 25% four times in five, though small ones can be far off."}, "notes": ["The gradients are for atoms at rest. Vzz is the tensor's principal value of largest size. A coupling is the size of eQVzz/h, for the isotope's tabulated quadrupole moment Q (Stone, IAEA, INDC(NDS)-0833, 2021). A site's number counts its element's sites in the structure's order.", "The gradient at Pd is what is left of large parts that cancel. In our repeats of gradients over 0.3 × 10²¹ V/m² that passed our other checks, our DFT code's and VASP's sizes differed by over a quarter at 3 of 36 sites of Pd and 12 of 55 of Pt."], "caution": "Some of these results are doubtful; see the notes after them.", "values": {"sites": {"Rh": {"Vzz_1e21_V_per_m2": 1.75, "asymmetry": 0.0}, "Pd": {"Vzz_1e21_V_per_m2": -2.12, "asymmetry": 0.0, "isotope": "105Pd", "quadrupole_coupling_size_MHz": 33.8, "highest_NQR_line_MHz": 10.1}, "Zn1": {"Vzz_1e21_V_per_m2": 0.49, "asymmetry": 0.0, "Vzz_axis": "along c", "isotope": "67Zn", "quadrupole_coupling_size_MHz": 1.45, "highest_NQR_line_MHz": 0.436}, "Zn2": {"Vzz_1e21_V_per_m2": 0.67, "asymmetry": 0.0, "Vzz_axis": "along c (towards a neighbouring Zn)", "isotope": "67Zn", "quadrupole_coupling_size_MHz": 1.97, "highest_NQR_line_MHz": 0.591}}}, "structure": {"cell": {"a": 3.024, "c": 8.971}, "sites": [["Rh", "1a", 0, 0, 0], ["Pd", "2g", 0, 0, 0.3328], ["Zn", "1d", 0.5, 0.5, 0.5], ["Zn", "2h", 0.5, 0.5, 0.1595]], "relaxed_in": "r²SCAN", "starting_structure": "a calculated one from the Alexandria database"}, "ground_state": {"method": "r²SCAN", "program": "our DFT code", "energy_above_hull_meV_per_atom": 1, "magnetic_order": "none"}, "notes_on_the_results": {"notes": ["At Zn1, a coarser mesh of k-points changes the gradient by 9%.", "At Rh and Pd, a coarser mesh of k-points may change the gradient by up to a quarter, or by 0.04 × 10²¹ V/m² where it is small."]}, "run_times": {"this_property": ["Our DFT code, r²SCAN single point with electric field gradients (6 atoms, 4,704 k-points): 12 s on 16 vCPUs (Intel Xeon).", "Our DFT code, r²SCAN single point with electric field gradients (6 atoms, 2,250 k-points): 29 s on 4 vCPUs (AMD EPYC).", "Together these used 5.1 vCPU-minutes."]}}